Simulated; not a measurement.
{"film": "amorphous In–Zn oxide (In:Zn = 1:2)", "defect": "one H in an oxygen vacancy", "method": "Plane-wave PAW DFT in VASP 6.6.1, with the potentials In_d, Ga_d_GW, Zn, O and H, at 450 eV, in a periodic amorphous cell of about 72 metal atoms, made self-consistent at the one k-point (¼, ¼, ¼). Each run begins with a rough one in PBEsol, which in a charged cell gives a BRMIX warning, as it starts from neutral atoms. Every run is a single point at a structure that r²SCAN relaxed in our DFT code, in a cell that a learned potential had quenched. A defect's structure is a minimum from a search about one site. It needn't be the lowest there, nor its charge the stable one. The cell has one defect for about 100 O, and a uniform background cancels any charge. Its O are matched to the perfect film's by the least movement, which also names any vacant site, and a distance from the defect is from the nearest of that site and its H. r²SCAN and LAK are meta-GGAs, and HSE06 is a screened hybrid. A quadrupole coupling, as NMR sees it, is C_Q = eQV_zz/h, where V_zz is the largest principal value in size of the electric field gradient at the nucleus, with the atoms at rest and no spin. η is that tensor's asymmetry, from 0 to 1, and near 1 the sign of C_Q means little. Q is 2.85783 for ²H, −25.58 for ¹⁷O, 772 for ¹¹⁵In, 107 for ⁷¹Ga and 122 for ⁶⁷Zn, in mb (Pyykkö, Mol. Phys. 116, 1328, 2018), the last good to 8%. The cores are frozen, so their polarisation is left out. The atoms described are any H, any hydroxyl's O, the nearest metal to any H on metal and, where electrons are trapped, the nearby metal or pair of metals whose spheres gain most s electrons in r²SCAN. Beside an H, those must also match the metals that hold the electrons in our DFT code. If that leaves no O or no metal, the most changed one is added, which is that within 4 Å whose 1s level the defect moves most, up or down. In, Ga and Zn count as bonded to O within 2.65, 2.35 and 2.5 Å, and to H within 2.45, 2.2 and 2.25, and H to O within 1.3.", "film's_making": "The film is modelled by 7 cubic, periodic and stoichiometric cells of 156 atoms, with no surface and no hydrogen of their own. A learned potential cooled each from a melt, at 10 K/ps from 1,900 to 700 K, at no pressure. 1 more of this film's cells was dropped for beginning to crystallise. r²SCAN relaxed the cells to zero pressure, though a cube keeps a shear stress of about 1 GPa, and aged them: it put a vacancy (neutral, and +2) or a proton at each O, or a hydride beside each metal atom, relaxed, undid that and relaxed again, and kept any form that was over 0.04 eV lower with no O–O or metal–metal bond. A wider search can still find lower ones. A sputtered or ALD film isn't made so, and its structure may differ.", "known_errors": "Against PySCF's r²SCAN with all electrons in 11 small molecules, the gradients at In, Ga and Zn were on average 10 to 12% too small with the usual potentials, and 2 to 4% with semicore ones, which free the next s and p shells. With either they were about 4% too small at O, and 3% too large at H. In four cells of amorphous InGaZnO₄, semicore potentials raised In's by 10%, Ga's by 9% and Zn's by 4%. No value here is corrected for that. In five defects' cells with the usual potentials, a cutoff of 600 eV or four k-points moved an element's in r²SCAN by under 1% on average. No larger cell was tried, and no second code has repeated a film.", "lab_check": "Against seven measured couplings of Zn, Ga and O in crystalline oxides and hydroxides, r²SCAN's median miss was 20%, which misses our bar of 15%, LAK's 20% and HSE06's 18%. r²SCAN's were 20 to 26% too small at three Ga, 43% at the one Zn, and up to 17% too large at three O. With semicore potentials, which we tried afterwards, its median miss was 18%. We found none at In or H, or in a film.", "series": "Quadrupole couplings: single H atoms in oxygen vacancies in amorphous In–Zn oxide (In:Zn = 1:2)", "cell": {"name": "cell 4, site 102", "atoms_with_no_defect": "In24 Zn48 O84", "side_Å": 12.48, "film's_density_g/cm³": 6.17}, "charge": "−1", "hydrogen_is": "H on metal", "metals_about_the_vacant_site_in_the_perfect_film": "Zn5", "atoms_within_4_Å_of_the_defect_or_described_below,_by_their_numbers_in_this_cell,_xyz_in_Å": "the vacant site: -0.38 -0.89 -0.06; H 155: 0.00 0.00 0.00; Zn 26: 1.53 -0.31 0.47; Zn 31: -0.23 1.06 -1.31; Zn 53: -2.01 -1.40 -0.57; Zn 40: -0.04 -2.78 -0.07; Zn 58: -0.94 -1.07 2.05; O 128: -0.11 2.47 0.11; O 152: 1.01 -1.21 2.17; O 132: 1.03 0.24 -2.49; O 87: -2.97 0.17 0.10; O 134: -1.74 -1.52 -2.61; In 16: -1.96 2.01 0.99; O 79: -1.52 0.70 2.57; O 148: 2.47 1.05 1.55; O 136: 1.78 -3.36 0.04; O 124: -1.73 -2.80 2.24; O 106: -1.78 1.63 -2.29; O 100: 3.21 -0.74 -0.47; In 5: 0.28 -1.73 -3.24; Zn 29: 1.44 2.74 1.36; O 109: -3.04 -3.13 -0.52; O 147: -0.57 -4.68 0.03; In 22: 1.81 0.30 3.53", "about_this_form": ["In r²SCAN this form's highest filled level lies over the conduction edge or within 0.3 eV of it, so in a larger cell the band may take its electrons.", "Its H is bonded as at charge +1, and metals nearby trap the two further electrons. Except in Ga-rich films with no In, such forms nearly always lie over their site's form at +1 in HSE06, even with the Fermi level at the conduction edge."], "nuclei": [{"nucleus": "²H of atom 155", "is": "an H on metal", "neighbours_(and_how_many_O_each_metal_has)": "Zn at 1.63 Å (3 O), Zn at 1.70 Å (3 O); nearest O at 2.48 and 2.68 Å", "C_Q_MHz": {"r²SCAN": 0.06, "LAK": 0.062, "HSE06": 0.062}, "η": {"r²SCAN": 0.6, "LAK": 0.6, "HSE06": 0.61}}, {"nucleus": "¹⁷O of atom 147", "is": "the most changed O within 4 Å", "neighbours_(and_how_many_O_each_metal_has)": "Zn at 1.89 Å (5 O), Zn at 1.98 Å (2 O), Zn at 2.01 Å (5 O), In at 2.16 Å (6 O)", "from_the_defect_Å": 3.8, "in_the_perfect_film": "Zn at 1.89 Å (5 O), Zn at 1.91 Å (3 O), Zn at 2.02 Å (4 O), In at 2.20 Å (6 O)", "moved_from_there_Å": 0.13, "in_the_perfect_film_in_r²SCAN": {"C_Q_MHz": 1.24, "η": 0.96}, "C_Q_MHz": {"r²SCAN": -1.44, "LAK": -1.43, "HSE06": -1.56}, "η": {"r²SCAN": 0.22, "LAK": 0.28, "HSE06": 0.48}}, {"nucleus": "⁶⁷Zn of atom 26", "is": "the nearest metal to an H on metal", "neighbours": "O at 1.97, 1.98 and 1.99 Å; H at 1.63 Å; nearest metal Zn at 2.85 Å", "from_the_defect_Å": 1.63, "in_the_perfect_film": "O at 1.97, 1.99, 2.00 and 2.07 Å; nearest metal Zn at 2.77 Å", "moved_from_there_Å": 0.18, "in_the_perfect_film_in_r²SCAN": {"C_Q_MHz": 25.5, "η": 0.42}, "C_Q_MHz": {"r²SCAN": 15.2, "LAK": 15.6, "HSE06": 15.5}, "η": {"r²SCAN": 0.91, "LAK": 0.95, "HSE06": 0.99}}, {"nucleus": "⁶⁷Zn of atom 40", "is": "a metal with a share of the trapped electrons", "neighbours": "O at 1.91 and 1.98 Å; nearest metal Zn at 2.46 Å", "from_the_defect_Å": 1.92, "in_the_perfect_film": "O at 1.91, 1.91 and 1.93 Å; nearest metal Zn at 2.77 Å", "moved_from_there_Å": 0.24, "s_electrons_gained_in_r²SCAN": 0.12, "in_the_perfect_film_in_r²SCAN": {"C_Q_MHz": 46.3, "η": 0.34}, "C_Q_MHz": {"r²SCAN": 41.3, "LAK": 42.6, "HSE06": 42.8}, "η": {"r²SCAN": 0.51, "LAK": 0.55, "HSE06": 0.57}}, {"nucleus": "⁶⁷Zn of atom 53", "is": "a metal with a share of the trapped electrons", "neighbours": "O at 1.96, 2.02 and 2.06 Å; nearest metal Zn at 2.46 Å", "from_the_defect_Å": 1.78, "in_the_perfect_film": "O at 1.92, 1.97, 2.00 and 2.07 Å; nearest metal Zn at 2.89 Å", "moved_from_there_Å": 0.38, "s_electrons_gained_in_r²SCAN": 0.06, "in_the_perfect_film_in_r²SCAN": {"C_Q_MHz": 22.0, "η": 0.94}, "C_Q_MHz": {"r²SCAN": -15.4, "LAK": -15.4, "HSE06": -15.5}, "η": {"r²SCAN": 0.33, "LAK": 0.26, "HSE06": 0.28}}], "other_atoms_within_4_Å": {"columns": "the atom (and its neighbours), its distance from the defect in Å, C_Q in MHz in the perfect film in r²SCAN, the same here in r²SCAN, LAK and HSE06, and η here in r²SCAN", "rows": ["Zn 31 (3 O and 1 H, was 4 O) 1.70 27.1 34.9 35.5 35.6 0.18", "Zn 58 (3 O, was 4 O) 2.19 25.8 40.1 40.4 39.9 0.35", "O 128 (InZn3) 2.48 2.65 3.39 3.24 3.53 0.85", "O 152 (InZn3) 2.65 -2.21 1.93 1.84 2.00 0.54", "O 132 (In2Zn2) 2.71 2.84 3.46 3.28 3.58 0.40", "O 87 (In2Zn2) 2.81 -1.97 -1.46 -1.38 -1.42 0.84", "O 134 (In3Zn) 2.95 2.05 2.62 2.44 2.63 0.28", "In 16 (5 O) 2.98 -122 -116 -115 -120 0.93", "O 79 (In2Zn2) 3.07 -2.21 -2.42 -2.31 -2.49 0.82", "O 148 (In2Zn2) 3.09 -1.67 -1.93 -1.87 -2.17 0.54", "O 136 (InZn3) 3.28 -1.19 -1.60 -1.47 -1.47 0.24", "O 124 (Zn4) 3.28 2.37 2.76 2.65 2.76 0.66", "O 106 (InZn2) 3.33 4.57 4.80 4.46 5.01 0.37", "O 100 (In2Zn2) 3.33 0.99 1.00 1.01 0.92 0.60", "In 5 (5 O) 3.35 -132 -160 -158 -169 0.63", "Zn 29 (4 O) 3.38 -11.4 -12.7 -12.9 -13.2 0.92", "O 109 (In2Zn2) 3.51 -3.27 -3.51 -3.28 -3.82 0.39", "In 22 (6 O) 3.98 -183 177 176 188 0.82"]}, "run_times": ["r²SCAN ground state, with core levels and field gradients, in VASP, 2 runs (156 atoms): 594 to 675 s each on 16 vCPUs (AMD EPYC, Intel Xeon).", "LAK ground state, with core levels and field gradients, in VASP (156 atoms): 583 s on 16 vCPUs (AMD EPYC).", "HSE06 ground state, with core levels and field gradients, in VASP (156 atoms): 2,998 s on 16 vCPUs (AMD EPYC)."]}